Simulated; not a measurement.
{"formula": "LaYIn2Se4", "space_group": "P2/m", "property": "orbital make-up of the electronic states", "method": {"name": "r²SCAN+rVV10, with Löwdin's projections of the states", "program": "our DFT code", "known_error": "In our tests on 61 crystals, our DFT code and VASP agreed within 0.05 eV on a centre and 1 point on a share nine times in ten, but another choice of orbitals often changes a share by 10 to 60% of itself, and typically moves a centre by 0.1 eV, or by 0.3 for an early metal's d and 0.7 for a metal's p."}, "notes": ["Our DFT code projects the states on free atoms' orbitals, made orthogonal by Löwdin's method, and our own script averages over energy, so counts and shares are approximate.", "A shell's centre is the mean energy of the middle 80% of its filled states, over all its element's atoms, and its marks are the means around their 10% and 90% points. Its count includes its share of the bonds, so a formally empty shell has one too.", "Energies are from the valence-band top, and states are counted down to −12 eV, or −17 for La 5d, Y 4d, In 5s, In 5p and Se 4p. A shell may have gaps between its marks, so its centre is a mean and needn't be a level. Weight in a distant band can pull a mark far out, and the centre too.", "The shares of the highest filled and the lowest empty state are means over any states that are degenerate with them. Those within 0.3 eV can differ, since a flatter band nearby can outweigh that state.", "The rest of the states lies in shells that aren't named, such as most elements' outer s, or in no orbital, as between the atoms. Most metals' empty p shells aren't projected on, so their neighbours' counts and shares take in part of that weight.", "The d shells of La and Y are wide enough to take in part of the neighbours' states, so their weight in the filled states can be too high.", "The f shell of La is empty in the free atom, so its count is mixed in from other states, and its weight in the filled states depends much on the projection.", "r²SCAN puts the empty f levels of La too low, so their share of the lowest empty states can be too high.", "These states are calculated without spin–orbit coupling, which would split In 5p and Se 4p."], "caution": "The crystal's structure or ground state is in some doubt; see the notes after the results.", "structure": {"cell": {"a": 7.338, "b": 4.226, "c": 8.017, "beta": 107.63}, "sites": [["La", "1a", 0, 0, 0], ["Y", "1e", 0.5, 0.5, 0], ["In", "1f", 0, 0.5, 0.5], ["In", "1g", 0.5, 0, 0.5], ["Se", "2m", 0.274, 0, 0.7883], ["Se", "2n", 0.2509, 0.5, 0.2168]], "relaxed_in": "r²SCAN+rVV10", "starting_structure": "a calculated one from the Alexandria database"}, "values": {"filled_shells": {"La 5d": {"electrons_per_atom": 1.8, "centre_eV": null, "lower_mark_eV": null, "upper_mark_eV": -1.5}, "La 4f": {"electrons_per_atom": 0.2, "centre_eV": -2.27, "lower_mark_eV": -3.7, "upper_mark_eV": -0.9}, "Y 4d": {"electrons_per_atom": 1.7, "centre_eV": null, "lower_mark_eV": null, "upper_mark_eV": -1.5}, "In 5s": {"electrons_per_atom": 1.9, "centre_eV": -3.59, "lower_mark_eV": -5.7, "upper_mark_eV": -1.0}, "In 5p": {"electrons_per_atom": 0.9, "centre_eV": null, "lower_mark_eV": null, "upper_mark_eV": -2.6}, "Se 4p": {"electrons_per_atom": 4.6, "centre_eV": -3.06, "lower_mark_eV": -4.7, "upper_mark_eV": -1.8}}, "shares_within_0.3_eV_of_the_valence_band_top_percent": {"Se 4p": 55, "In 5s": 31, "La 4f": 6, "La 5d": 2, "Y 4d": 1, "In 5p": 1, "the rest": 4}, "shares_within_0.3_eV_of_the_conduction_band_bottom_percent": {"La 5d": 36, "Y 4d": 36, "Se 4p": 11, "In 5p": 5, "La 4f": 3, "In 5s": 1, "the rest": 9}, "shares_of_the_highest_filled_state_percent": {"Se 4p": 58, "In 5s": 31, "La 4f": 8, "the rest": 3}, "shares_of_the_lowest_empty_state_percent": {"Y 4d": 42, "La 5d": 38, "Se 4p": 10, "the rest": 10}}, "ground_state": {"method": "r²SCAN+rVV10", "program": "our DFT code", "energy_above_hull_meV_per_atom": 87, "magnetic_order": "none"}, "notes_on_the_results": {"notes": ["Part of La 5d lies far down, among the s bands, which pull its lower mark down to −11.7 eV, and can pull its centre too, which comes out at −3.96 eV, so neither is given as a value.", "Part of Y 4d lies far down, among the s bands, which pull its lower mark down to −11.3 eV, and can pull its centre too, which comes out at −3.78 eV, so neither is given as a value.", "Part of In 5p lies far down, among the s bands, which pull its lower mark down to −13.0 eV, and can pull its centre too, which comes out at −4.82 eV, so neither is given as a value.", "The remaining notes are on the crystal's structure and ground state.", "At its size, the gap in r²SCAN+rVV10 is typically 20 to 40% too narrow, by our tests, and can be under half the real one."]}, "run_times": {"this_property": ["Our DFT code, r²SCAN+rVV10 single point with density of states (8 atoms, 96 k-points, 832-point k-mesh for the density of states): 32 s on 16 vCPUs (AMD EPYC)."]}}